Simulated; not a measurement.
{"formula": "TlCuRuCl6", "space_group": "P2_1", "property": "effective masses", "method": {"name": "r²SCAN+rVV10 without spin–orbit coupling or phonons, as the bare bands' conductivity masses, averaged over each edge's carriers at 300 K", "program": "The DFT code and BoltzTraP2 26.3.1"}, "notes": ["A carrier's mass is the harmonic mean over directions.", "The distance to the next band is the least at one k-point, among the states within 0.1 eV of the edge.", "A density-of-states mass is that of one band with both spins which would hold as many carriers.", "Spin–orbit coupling on its heavy atoms can change the masses markedly.", "The moments are held in their order, which a real crystal may have lost at 300 K. Another order, even of nearly the same energy, can halve or double a heavy mass.", "Coordinates of k are in the reciprocal axes of the conventional cell.", "The remaining notes are on the crystal's structure and ground state.", "r²SCAN binds monovalent Cu in halides too weakly against divalent Cu and the metal, by 0.3 to 0.5 eV for each Cu atom in our tests against measurement. So it makes the real CuCl, CuBr and CuI unstable, and halides with less Cu too stable.", "Without a U, the gap in r²SCAN+rVV10 of a compound with moments on an open d shell can be several times too narrow.", "The magnetic orders were compared without spin–orbit coupling, which is strong on Ru, and can change which is lowest.", "r²SCAN+rVV10 can choose the wrong magnetic order, or give one to a crystal that really has none."], "caution": "Some of these results are doubtful; see the notes after them.", "values": {"electron_mass_mₑ": 14, "electron_masses_by_direction_mₑ": {"at 2° from [101]": 8.6, "along b": 13, "at 2° from [10−1]": 45}, "electron_density_of_states_mass_mₑ": 7.6, "effective_density_of_conduction_states_at_300_K_per_cm3": 5.2e+20, "conduction_bottom_at": "near k = (0.23, 0, −0.15)", "distance_to_the_next_conduction_band_of_its_spin_eV": 0.0, "distance_to_the_conduction_bottom_of_the_other_spin_eV": 1.34, "hole_mass_mₑ": 4.6, "hole_masses_by_direction_mₑ": {"along a": 2.7, "along b": 5.0, "normal to the ab plane": 13}, "hole_density_of_states_mass_mₑ": 4.9, "effective_density_of_valence_states_at_300_K_per_cm3": 2.7e+20, "valence_top_at": "near k = (0.41, 0, 0.07)", "distance_to_the_next_valence_band_of_its_spin_eV": 0.0, "distance_to_the_valence_top_of_the_other_spin_eV": 0.35}, "structure": {"cell": {"a": 6.63, "b": 10.085, "c": 6.654, "beta": 94.71}, "sites": [["Tl", "2a", 0.2368, 0, 0.0021], ["Cu", "2a", 0.2777, 0.692, 0.5317], ["Ru", "2a", 0.2106, 0.3506, 0.4402], ["Cl", "2a", 0.0212, 0.2343, 0.1884], ["Cl", "2a", 0.0952, 0.8723, 0.4034], ["Cl", "2a", 0.1614, 0.5559, 0.2638], ["Cl", "2a", 0.3222, 0.1751, 0.6379], ["Cl", "2a", 0.3702, 0.4946, 0.6936], ["Cl", "2a", 0.4996, 0.8176, 0.7382]], "relaxed_in": "r²SCAN+rVV10", "starting_structure": "a calculated one from the Alexandria database"}, "ground_state": {"method": "r²SCAN+rVV10", "program": "dft", "energy_above_hull_meV_per_atom": 47, "magnetic_order": "ferromagnetic"}, "notes_on_the_results": {"notes": ["HSE06 puts the conduction bottom at zone-boundary point k = (0.5, 0, −0.5), so the electrons' masses may differ from these.", "HSE06 puts the valence top at zone-boundary point k = (0.5, 0, 0), so the holes' masses may differ from these.", "The gap of these bands, 0.27 eV, is well under HSE06's, 1.41, but HSE06 can overstate the gaps of such compounds, so either may be the nearer.", "The remaining notes are on the crystal's structure and ground state.", "The crystal's relaxation began in space group P312 with 9 atoms in the primitive cell, and didn't keep that symmetry."], "on_the_method": {"known_error": "We have no test on magnets or on bands as narrow as its electrons' and holes', whose masses depend strongly on the functional, and whose real carriers often hop as small polarons."}}, "run_times": {"this_property": ["r²SCAN+rVV10 single point with band energies, 6 runs (18 atoms, 90 k-points, spin-polarised): from 52 s (bands at 2 k-points) to 3.3 min (bands at 320 k-points) on 16 vCPUs (Intel Xeon), summing to 12 min.", "BoltzTraP2, band interpolation and Boltzmann transport (18 atoms, 10 bands, 547 irreducible k-points): 8 s on 4 vCPUs (AMD EPYC).", "Together these used 3.3 vCPU-hours."]}}